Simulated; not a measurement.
{"material": "amorphous Hf₀.₈Y₀.₂O₁.₃₈N₀.₃₅ on 4H-SiC", "family": "amorphous insulators on GaN and silicon carbide", "design": {"channel": "4H-SiC", "host": "Hf", "guest": "Y", "share": 0.2, "nitrogen": 0.2}, "what": "one cell of amorphous Hf₀.₈Y₀.₂O₁.₃₈N₀.₃₅", "formula": "Hf30Y7N13O51", "method": "Quenched from the melt with the learned potential PET-MAD, which also gave the vibrations, and relaxed with its cell in r²SCAN (our DFT code). The gap with vibrations is from one snapshot, so its difference from the gap at rest is noisy. A gap is at Γ. It passes over one filled level for every 20 anions, and up to as many empty ones that are spread over fewer than ten atoms. The optical permittivity is from r²SCAN in VASP.", "check_against_measurements": {"summary": "Barriers for holes were compared with 18 photoemission values from three groups, mostly of simple oxides on GaN. A change of insulator within one group's values was 0.63 eV off, against 1.03 eV for predicting no change, but among the metal oxides alone it was hardly better than predicting no change. Barriers for electrons failed the same check (1.6 eV off, no better than no change), and oxynitrides, the interface's own dipole and the other properties are unchecked.", "properties": {"barrier for holes": {"bar": "missed, with an error in a change of 0.63 eV, where 0.5 was allowed and predicting no change gives 1.03", "least_change_taken_as_resolved": "0.65 eV"}}, "failed": {"barrier for electrons": "an error in a change of 1.63 eV, against a bar of 0.50 and 1.60 for predicting no change"}}, "known_limit": "Against 12 measured cases on GaN and SiC, ten of this method's conduction edges were within about 0.8 eV, as often high as low. MgO's was about 3 eV too low, and that of an oxide of Al and Ti 1.5 eV too high. So a change in the barrier for electrons between insulators was no better than predicting none.", "caveats": ["By our own rule, a cell is partly crystallised if its cations' strongest Bragg peak is over half a perfect crystal's. Glassy ones have 0.15 to 0.4 of it, and some lie between.", "The hybrid's gaps of these glasses can miss those of real films by about 2 eV either way. Silica's is 9.9 eV against a measured 8.9 (Afanas'ev and Stesmans, 2000), and MgO's barriers on GaN are 2.3 eV for holes and 0.1 for electrons, against a measured 1.2 and 2.8 (Supardan and colleagues, 2019)."], "quench_ps": 13.8, "partly_crystallised": false, "density_g_cm3": 8.446, "optical_permittivity_zz": 4.652, "gap_ev": {"r2scan": 3.238, "hse06": 4.041, "dielectric_dependent_pbe0": 4.513, "dielectric_dependent_pbe0_with_vibrations": 4.386}, "cations": {"Hf": {"anions_around": 5.933, "median_bond_angstrom": 2.114}, "Y": {"anions_around": 6.429, "median_bond_angstrom": 2.317}}, "largest_force_left_ev_angstrom": 0.05, "structure_from_learned_potential": {"lattice_angstrom": [[11.097, 0.0, 0.0], [0.0, 11.097, 0.0], [0.0, 0.0, 11.097]], "sites_fractional": [["Hf", 0.5308, 0.9735, 0.4928], ["Hf", 0.7077, 0.1918, 0.4832], ["Hf", 0.6702, 0.4824, 0.4096], ["O", 0.6512, 0.3157, 0.3407], ["Hf", 0.7367, 0.9646, 0.7327], ["O", 0.6494, 0.0742, 0.3346], ["N", 0.4083, 0.965, 0.3504], ["Hf", 0.7933, 0.8792, 0.4037], ["O", 0.7293, 0.3633, 0.5496], ["O", 0.5327, 0.5819, 0.7398], ["O", 0.6296, 0.5799, 0.2513], ["Hf", 0.7563, 0.8831, 0.0541], ["O", 0.0294, 0.7018, 0.2621], ["N", 0.0458, 0.7933, 0.792], ["N", 0.1897, 0.2001, 0.3387], ["Hf", 0.2472, 0.3691, 0.2654], ["O", 0.0958, 0.0327, 0.1278], ["Hf", 0.4144, 0.46, 0.8312], ["Hf", 0.566, 0.6849, 0.5904], ["Hf", 0.8163, 0.4712, 0.672], ["Y", 0.5165, 0.74, 0.2614], ["Y", 0.8862, 0.3823, 0.9705], ["O", 0.6141, 0.8065, 0.4253], ["O", 0.178, 0.5197, 0.3771], ["O", 0.819, 0.0711, 0.8844], ["O", 0.1304, 0.0669, 0.8654], ["O", 0.9207, 0.2461, 0.122], ["Y", 0.9213, 0.6915, 0.9099], ["Hf", 0.4678, 0.9051, 0.7804], ["O", 0.5766, 0.0403, 0.8224], ["Y", 0.6159, 0.2333, 0.814], ["Hf", 0.1665, 0.4706, 0.9836], ["Hf", 0.1145, 0.895, 0.9241], ["O", 0.3816, 0.7216, 0.5795], ["O", 0.3747, 0.7127, 0.1357], ["N", 0.3621, 0.0864, 0.1204], ["Hf", 0.5215, 0.047, 0.2015], ["Hf", 0.0042, 0.8748, 0.2104], ["O", 0.3529, 0.3819, 0.4352], ["Hf", 0.3376, 0.7422, 0.9637], ["O", 0.9124, 0.9929, 0.6734], ["N", 0.9437, 0.8834, 0.027], ["Hf", 0.0182, 0.8456, 0.6219], ["O", 0.7308, 0.151, 0.6718], ["O", 0.2493, 0.2087, 0.6605], ["O", 0.5061, 0.5571, 0.4622], ["O", 0.5235, 0.1601, 0.5205], ["Y", 0.0348, 0.1346, 0.4525], ["Hf", 0.2468, 0.0479, 0.2509], ["O", 0.9507, 0.5514, 0.0556], ["O", 0.9933, 0.2329, 0.9016], ["N", 0.7386, 0.4033, 0.1152], ["O", 0.1971, 0.5254, 0.1543], ["O", 0.7981, 0.0534, 0.1277], ["Hf", 0.8002, 0.5668, 0.171], ["O", 0.4824, 0.3333, 0.7013], ["O", 0.4641, 0.306, 0.9415], ["Hf", 0.3207, 0.5617, 0.4907], ["Hf", 0.9488, 0.0968, 0.025], ["N", 0.3822, 0.9698, 0.6115], ["O", 0.8905, 0.7711, 0.5079], ["O", 0.9873, 0.4878, 0.611], ["O", 0.3332, 0.703, 0.3617], ["N", 0.2946, 0.5757, 0.9086], ["O", 0.8588, 0.2012, 0.3814], ["O", 0.5889, 0.8935, 0.1431], ["O", 0.7215, 0.5899, 0.5586], ["Hf", 0.6308, 0.6613, 0.8854], ["N", 0.1401, 0.9711, 0.5594], ["Hf", 0.3881, 0.269, 0.5655], ["Hf", 0.5492, 0.3788, 0.0955], ["O", 0.9475, 0.9702, 0.3574], ["Hf", 0.2329, 0.03, 0.7016], ["N", 0.2907, 0.896, 0.8467], ["Hf", 0.2118, 0.687, 0.2252], ["O", 0.7389, 0.6884, 0.0416], ["O", 0.7892, 0.5943, 0.8038], ["O", 0.7545, 0.833, 0.8691], ["Hf", 0.2757, 0.8523, 0.4791], ["O", 0.0186, 0.245, 0.6309], ["O", 0.8417, 0.5242, 0.3441], ["Hf", 0.1222, 0.3832, 0.7076], ["O", 0.7232, 0.9963, 0.5264], ["O", 0.1403, 0.7277, 0.5251], ["O", 0.1915, 0.3149, 0.0868], ["N", 0.6037, 0.8474, 0.6653], ["O", 0.1689, 0.7802, 0.0601], ["O", 0.0398, 0.4743, 0.8475], ["N", 0.506, 0.784, 0.9135], ["Hf", 0.8996, 0.1815, 0.7545], ["O", 0.2425, 0.352, 0.8531], ["O", 0.2691, 0.469, 0.644], ["Hf", 0.765, 0.2236, 0.2138], ["O", 0.1792, 0.878, 0.3012], ["O", 0.5464, 0.5152, 0.9626], ["N", 0.794, 0.3356, 0.7977], ["Y", 0.0011, 0.6026, 0.4391], ["O", 0.6002, 0.1999, 0.122], ["O", 0.4118, 0.391, 0.202], ["Y", 0.2756, 0.1873, 0.9729], ["O", 0.8144, 0.8171, 0.2305]]}, "structure_after_r2scan": {"lattice_angstrom": [[11.268, -0.103, 0.15], [-0.103, 11.055, 0.379], [0.15, 0.379, 11.025]], "sites_fractional": [["Hf", 0.5137, 0.9847, 0.479], ["Hf", 0.6964, 0.1937, 0.4711], ["Hf", 0.6619, 0.4827, 0.4079], ["O", 0.656, 0.3216, 0.3338], ["Hf", 0.7437, 0.9624, 0.7339], ["O", 0.613, 0.0935, 0.334], ["N", 0.3916, 0.9765, 0.3446], ["Hf", 0.7951, 0.8648, 0.4478], ["O", 0.6892, 0.3615, 0.5636], ["O", 0.5971, 0.5572, 0.7395], ["O", 0.6428, 0.5923, 0.2534], ["Hf", 0.7629, 0.8825, 0.0793], ["O", 0.029, 0.6978, 0.272], ["N", 0.0716, 0.8379, 0.7935], ["N", 0.1984, 0.2066, 0.3464], ["Hf", 0.2626, 0.372, 0.2532], ["O", 0.0723, 0.047, 0.1662], ["Hf", 0.4244, 0.4875, 0.8116], ["Hf", 0.5595, 0.6775, 0.5944], ["Hf", 0.7763, 0.492, 0.6822], ["Y", 0.5193, 0.734, 0.2789], ["Y", 0.8832, 0.4083, 0.9536], ["O", 0.5941, 0.8143, 0.4448], ["O", 0.1854, 0.5233, 0.3707], ["O", 0.8626, 0.0693, 0.858], ["O", 0.1245, 0.0811, 0.9241], ["O", 0.9186, 0.2572, 0.0955], ["Y", 0.9352, 0.7093, 0.9191], ["Hf", 0.4791, 0.902, 0.787], ["O", 0.5824, 0.0461, 0.7977], ["Y", 0.5929, 0.2475, 0.7434], ["Hf", 0.1758, 0.4787, 0.9786], ["Hf", 0.1295, 0.9017, 0.9505], ["O", 0.391, 0.6101, 0.6521], ["O", 0.3771, 0.7014, 0.1611], ["N", 0.3558, 0.0939, 0.109], ["Hf", 0.5131, 0.0537, 0.189], ["Hf", 0.9954, 0.8768, 0.2343], ["O", 0.3692, 0.3857, 0.4143], ["Hf", 0.3502, 0.7386, 0.9864], ["O", 0.8742, 0.9193, 0.6221], ["N", 0.9539, 0.8863, 0.0453], ["Hf", 0.0272, 0.824, 0.6165], ["O", 0.7515, 0.1492, 0.6525], ["O", 0.2806, 0.1565, 0.7028], ["O", 0.5056, 0.5735, 0.4484], ["O", 0.508, 0.1629, 0.5469], ["Y", 0.028, 0.1354, 0.4497], ["Hf", 0.2393, 0.0605, 0.2448], ["O", 0.9533, 0.5588, 0.0596], ["O", 0.0047, 0.2779, 0.8633], ["N", 0.7383, 0.4092, 0.107], ["O", 0.1978, 0.5255, 0.1513], ["O", 0.8009, 0.0592, 0.118], ["Hf", 0.8061, 0.5621, 0.1731], ["O", 0.4455, 0.362, 0.6672], ["O", 0.4765, 0.3161, 0.9054], ["Hf", 0.324, 0.5426, 0.4944], ["Hf", 0.9617, 0.1047, 0.0188], ["N", 0.3784, 0.9151, 0.6084], ["O", 0.9071, 0.7351, 0.5067], ["O", 0.9509, 0.4758, 0.6289], ["O", 0.3331, 0.7072, 0.3873], ["N", 0.3113, 0.5848, 0.9123], ["O", 0.8492, 0.1973, 0.3713], ["O", 0.5905, 0.899, 0.1524], ["O", 0.7138, 0.6035, 0.5376], ["Hf", 0.6478, 0.6858, 0.8791], ["N", 0.135, 0.9634, 0.5496], ["Hf", 0.3541, 0.2659, 0.5606], ["Hf", 0.5555, 0.3794, 0.0626], ["O", 0.9367, 0.9643, 0.3817], ["Hf", 0.234, 0.9839, 0.7052], ["N", 0.3039, 0.906, 0.8675], ["Hf", 0.2087, 0.6771, 0.2418], ["O", 0.7517, 0.6939, 0.0463], ["O", 0.8133, 0.5994, 0.8202], ["O", 0.7677, 0.8492, 0.8859], ["Hf", 0.2632, 0.857, 0.4626], ["O", 0.0213, 0.2369, 0.6218], ["O", 0.8415, 0.507, 0.3488], ["Hf", 0.0953, 0.3888, 0.7226], ["O", 0.694, 0.9989, 0.5222], ["O", 0.1475, 0.7114, 0.5347], ["O", 0.2088, 0.3163, 0.0752], ["N", 0.6213, 0.8108, 0.705], ["O", 0.1782, 0.767, 0.0677], ["O", 0.0512, 0.5145, 0.8485], ["N", 0.5146, 0.7906, 0.9315], ["Hf", 0.885, 0.2134, 0.7454], ["O", 0.2445, 0.3775, 0.836], ["O", 0.2228, 0.4094, 0.5946], ["Hf", 0.7636, 0.2308, 0.1979], ["O", 0.1763, 0.8765, 0.2972], ["O", 0.5483, 0.5351, 0.9566], ["N", 0.7664, 0.3402, 0.8026], ["Y", 0.9984, 0.5782, 0.444], ["O", 0.6062, 0.2009, 0.1073], ["O", 0.4236, 0.387, 0.1768], ["Y", 0.2901, 0.2, 0.9428], ["O", 0.8095, 0.8238, 0.259]]}, "run_times": ["r²SCAN and HSE06 on the channel's crystal in our DFT code (8 atoms): 8 s on 16 vCPUs (Intel Xeon).", "melt, quench and vibrations of the glass with PET-MAD, 6 runs (101 atoms): 1,137 to 1,659 s each on 4 vCPUs (AMD EPYC, Intel Xeon).", "r²SCAN relaxation of the glass in our DFT code, 6 runs (101 atoms): 248 to 1,466 s each on 16 vCPUs (Intel Xeon).", "levels of the glass in our DFT code, once with HSE06 and twice with dielectric-dependent PBE0, 6 runs (101 atoms): 626 to 1,851 s each on 16 vCPUs (Intel Xeon).", "melt and quench of the insulator on the channel with PET-MAD, 10 runs (274 atoms): 930 to 1,544 s each on 16 vCPUs (AMD EPYC, Intel Xeon).", "r²SCAN relaxation of the stack in our DFT code, 10 runs (370 atoms): 264 to 999 s each on 16 vCPUs (Intel Xeon)."]}